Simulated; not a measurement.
{"formula": "Na3Bi2NpTe6", "space_group": "C2/m", "property": "orbital make-up of the electronic states", "method": {"name": "r²SCAN+rVV10, with Löwdin's projections of the states", "program": "our DFT code", "known_error": "In our tests on 61 crystals, our DFT code and VASP agreed within 0.05 eV on a centre and 1 point on a share nine times in ten, but another choice of orbitals often changes a share by 10 to 60% of itself, and typically moves a centre by 0.1 eV, or by 0.3 for an early metal's d and 0.7 for a metal's p."}, "notes": ["Our DFT code projects the states on free atoms' orbitals, made orthogonal by Löwdin's method, and our own script averages over energy, so counts and shares are approximate.", "A shell's centre is the mean energy of the middle 80% of its filled states, over all its element's atoms, and its marks are the means around their 10% and 90% points. Its count includes its share of the bonds, so a formally empty shell has one too.", "In reality the 5f states of Np are much changed by spin–orbit coupling and by correlation, which are left out, so their figures are only a rough guide.", "The shares of the highest filled and the lowest empty state are means over any states that are degenerate with them. Those within 0.3 eV can differ, since a flatter band nearby can outweigh that state.", "The rest of the states lies in shells that aren't named, such as most elements' outer s, or in no orbital, as between the atoms. Most metals' empty p shells aren't projected on, so their neighbours' counts and shares take in part of that weight.", "The d shell of Np is wide enough to take in part of the neighbours' states, so its weight in the filled states can be too high.", "These states are calculated without spin–orbit coupling, which would split Bi 6p and Te 5p, and could mix or swap the make-up of the band edges.", "The remaining notes are on the crystal's structure and ground state.", "A partly filled 5f shell has several states in r²SCAN, and a calculation can end in one that is up to 0.1 eV per atom above the lowest, with another gap and another ranking of the magnetic orders.", "The ground state's moments on neptunium are the spins alone, without the orbital moments that spin–orbit coupling brings. The real moments on neptunium, and their order, may be quite different, or they may vanish.", "The ground state's band edges weren't searched for again with spin–orbit coupling, so its gap with that may be too wide. The ground state's two gaps alone don't show whether spin–orbit coupling has inverted the bands.", "With moments on an open 5f shell, the gap in r²SCAN+rVV10 was typically one to two thirds of HSE06's in our tests, both without spin–orbit coupling, which may narrow them.", "With spin–orbit coupling a gap in r²SCAN+rVV10 is usually too narrow, unless the bands are inverted, so it needn't be nearer the real one than the gap without.", "r²SCAN+rVV10 can choose the wrong magnetic order, or give one to a crystal that really has none."], "structure": {"cell": {"a": 7.751, "b": 13.424, "c": 7.922, "beta": 108.99}, "sites": [["Na", "2a", 0, 0, 0], ["Na", "4g", 0, 0.3303, 0], ["Bi", "4h", 0, 0.1665, 0.5], ["Np", "2d", 0, 0.5, 0.5], ["Te", "4i", 0.245, 0, 0.7428], ["Te", "8j", 0.2479, 0.332, 0.7406]], "relaxed_in": "r²SCAN+rVV10", "starting_structure": "a calculated one from the Alexandria database"}, "values": {"filled_shells": {"Bi 6s": {"electrons_per_atom": 2.0, "centre_eV": -10.72, "lower_mark_eV": -12.6, "upper_mark_eV": -4.3}, "Bi 6p": {"electrons_per_atom": 2.5, "centre_eV": null, "lower_mark_eV": null, "upper_mark_eV": -2.2}, "Np 6d": {"electrons_per_atom": 1.9, "centre_eV": null, "lower_mark_eV": null, "upper_mark_eV": -1.1}, "Np 5f": {"electrons_per_atom": 4.2, "centre_eV": -0.37, "lower_mark_eV": -1.3, "upper_mark_eV": -0.1}, "Te 5s": {"electrons_per_atom": 1.8, "centre_eV": -10.45, "lower_mark_eV": -11.6, "upper_mark_eV": -8.6}, "Te 5p": {"electrons_per_atom": 4.7, "centre_eV": -1.98, "lower_mark_eV": -3.8, "upper_mark_eV": -0.9}}, "shares_within_0.3_eV_of_the_valence_band_top_percent": {"Np 5f": 78, "Te 5p": 19, "Bi 6p": 1, "the rest": 1}, "shares_within_0.3_eV_of_the_conduction_band_bottom_percent": {"Np 5f": 47, "Bi 6p": 27, "Te 5p": 12, "Np 6d": 3, "Te 5s": 3, "the rest": 8}, "shares_of_the_highest_filled_state_percent": {"Np 5f": 67, "Te 5p": 30, "Bi 6p": 2, "the rest": 2}, "shares_of_the_lowest_empty_state_percent": {"Bi 6p": 37, "Np 5f": 31, "Te 5p": 16, "Te 5s": 6, "the rest": 9}}, "ground_state": {"method": "r²SCAN+rVV10", "program": "our DFT code", "energy_above_hull_meV_per_atom": 3, "magnetic_order": "antiferromagnetic"}, "notes_on_the_results": {"notes": ["Part of Bi 6p lies far down, among the s bands, which pull its lower mark down to −8.9 eV, and can pull its centre too, which comes out at −3.71 eV, so neither is given as a value.", "Part of Np 6d lies far down, among the s bands, which pull its lower mark down to −10.6 eV, and can pull its centre too, which comes out at −3.21 eV, so neither is given as a value.", "Energies are from the valence-band top, and states are counted down to −12 eV, or −17 for Bi 6s, Bi 6p, Np 6d, Te 5s and Te 5p. A shell may have gaps between its marks, so its centre is a mean and needn't be a level. Weight in a distant band can pull a mark far out, and the centre too.", "The remaining notes are on the crystal's structure and ground state.", "The spins lie 7.8 Å or more apart and hardly couple, so they would be paramagnetic at all but the lowest temperatures."]}, "run_times": {"this_property": ["Our DFT code, r²SCAN+rVV10 single point with density of states (24 atoms, 48 k-points, 320-point k-mesh for the density of states, spin-polarised): 8.5 min on 16 vCPUs (Intel Xeon)."]}}